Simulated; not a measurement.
{"formula": "Sc(TeO3)F", "space_group": "Pnna", "property": "band gap", "method": {"name": "HSE06, without phonons or spin–orbit coupling, but for the values that name the coupling", "program": "dft"}, "notes": ["The change that spin–orbit coupling makes to the gap is from HSE06 made self-consistent with it.", "Coordinates of k are in the reciprocal axes of the conventional cell."], "structure": {"cell": {"a": 5.796, "b": 22.125, "c": 5.538}, "sites": [["Sc", "4c", 0.25, 0, 0.1776], ["Sc", "4d", 0.072, 0.25, 0.25], ["Te", "8e", 0.2067, 0.6076, 0.8046], ["O", "8e", 0.0455, 0.1606, 0.3508], ["O", "8e", 0.0561, 0.5505, 0.5948], ["O", "8e", 0.1367, 0.5608, 0.0749], ["F", "8e", 0.1849, 0.7315, 0.5019]], "relaxed_in": "r²SCAN", "starting_structure": "a measured one from the Crystallography Open Database"}, "values": {"band_gap_eV": 4.59, "gap_type": "indirect", "valence_top_at": "zone-boundary point k = (0, 0.5, 0.5)", "conduction_bottom_at": "Γ", "least_direct_gap_eV": 4.76, "least_direct_gap_at": "Γ", "band_gap_with_spin_orbit_eV": 4.56, "least_direct_gap_with_spin_orbit_eV": 4.73}, "ground_state": {"method": "r²SCAN", "program": "dft", "energy_above_hull_meV_per_atom": 0, "band_gap_eV": 3.74, "band_gap_with_spin_orbit_eV": 3.72, "magnetic_order": "none"}, "notes_on_the_results": {"on_the_method": {"known_error": "In our tests on crystals other than halides to which it gave 4 to 6 eV, HSE06 missed 14 measured band gaps by 0.4 eV on average, nearly always too narrow, and 28 edges of absorption by as much, either way."}}, "run_times": {"this_property": ["HSE06 single point with band energies (48 atoms, 12 k-points, bands at 4 k-points): 68 s on 32 vCPUs (AMD EPYC).", "HSE06 single point with band energies (48 atoms, 9 k-points, bands at 1 k-point): 49 s on 16 vCPUs (AMD EPYC).", "HSE06+SOC single point with band energies (48 atoms, 9 k-points, bands at 1 k-point): 9.6 min on 32 vCPUs (Intel Xeon).", "Together these used 6.0 vCPU-hours."]}}